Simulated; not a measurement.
{"formula": "La12Co6Ag", "space_group": "Im-3", "property": "magnetic ordering temperature, exchange couplings and magnons", "method": {"name": "r²SCAN linear response, with a classical Monte Carlo", "program": "The DFT code and UppASD 6.0.2"}, "notes": ["The spins are turned slightly, with all the electrons free to relax, and the energy is mapped on E = −Σ J e·e over pairs of unit vectors, so a positive J favours parallel spins.", "The model leaves out anisotropy, which can hold a collinear order against a small gain.", "The Curie–Weiss temperature is much rougher than an ordering temperature, and can have the wrong sign where couplings compete.", "A coupling's neighbours are the number of such pairs that an atom of its first site has, on average.", "The remaining notes are on the crystal's structure and ground state.", "r²SCAN puts the magnetic metals Cr, Fe and Co too low in energy beside many of their compounds, so one that has been made can seem unstable, most of all where that element is among its competing phases.", "r²SCAN can give a metal moments that are too large, or that the real one lacks, and can choose the wrong order."], "caution": "Some of these results are doubtful; see the notes after them.", "structure": {"cell": {"a": 10.163}, "sites": [["La", "24g", 0, 0.193, 0.31], ["Co", "12e", 0.1115, 0, 0.5], ["Ag", "2a", 0, 0, 0]], "relaxed_in": "r²SCAN", "starting_structure": "a calculated one from the Alexandria database"}, "values": {"curie_temperature_K": null, "mean_field_temperature_K": null, "curie_weiss_temperature_K": 136, "model_keeps_the_order": false, "magnon_bandwidth_meV": null, "mean_spins_by_hirshfeld_partitioning_μB": {"Co": 0.8}, "chief_couplings": [{"pair": "Co–Co", "distance_Å": 2.27, "neighbours": 1, "spins": "parallel", "J_meV": 73.5}, {"pair": "Co–Co", "distance_Å": 4.11, "neighbours": 4, "spins": "67% opposed", "J_meV": -3.5}, {"pair": "Co–Co", "distance_Å": 6.32, "neighbours": 4, "spins": "67% opposed", "J_meV": 2.7}, {"pair": "Co–Co", "distance_Å": 6.53, "neighbours": 8, "spins": "67% opposed", "J_meV": {"from": -2.5, "to": -1.8}}, {"pair": "Co–Co", "distance_Å": 8.11, "neighbours": 8, "spins": "67% opposed", "J_meV": -1.0}, {"pair": "Co–Co", "distance_Å": 10.16, "neighbours": 2, "spins": "parallel", "J_meV": -1.7}, {"pair": "Co–Co", "distance_Å": 10.16, "neighbours": 4, "spins": "parallel", "J_meV": -0.7}]}, "ground_state": {"method": "r²SCAN", "program": "dft", "energy_above_hull_meV_per_atom": 61, "magnetic_order": "ferrimagnetic"}, "notes_on_the_results": {"notes": ["In this calculation it is a metal. The moment on La (0.16 μB) counts as induced, and not as a spin. Induced moments are by Hirshfeld's partitioning. The spins of Co are given the atoms' own moments, by Hirshfeld's partitioning, since the DFT code's figure for the moment that turns with each is much smaller, or of the other sign. The magnons depend on that choice, and are rough.", "All of one atom's couplings add up to: Co +79.3 meV. In such a sum each counts as positive where it favours this order. The model fades them out between 12 and 24 Å, and each sum is of the faded ones, though the chief couplings are given whole. Pairs that the crystal's symmetry relates have different couplings in this order, which no Heisenberg model on a rigid lattice would give. One cause may be that the order strains the cell, so that the pairs' lengths differ from those listed by up to 0.03 Å. The couplings are therefore averaged, and then add up to: Co +74.4 meV. In the model, parallel spins lie 20 meV per spin above this order, with the structure held.", "Cooled in UppASD, the model ends in a spiral or canted state, 5.2 meV per spin below this order. That gain is 12.2% of the cooled state's energy. In that state the Co–Co pairs at 6.53 Å that are opposed in this order have a mean cosine of 0.00, and the Co–Co pairs at 10.16 Å that are parallel in this order have a mean cosine of −1.00. That is for the averaged couplings. With those that were calculated, a small turn lowers this order's energy markedly, so a canted state or another order may lie lower.", "In a classical Monte Carlo (UppASD) the cooled state orders at 31 K, against 328 K in mean field. Since that state isn't the collinear order that was calculated, neither of its temperatures is given as a value. Couplings from small turns may not hold so far from the calculated order, so they suggest only that turning some spins would lower it. Moments this small change their size as they turn, which the model leaves out, so the temperatures may be wrong by a factor of two or more. In a ferrimagnet the Curie–Weiss temperature describes only the susceptibility far above the transition, and says little about the transition itself.", "The response is on a k-mesh of 192 points, with a smearing of 0.1 eV.", "A metal's distant couplings converge slowly. In our test on 142 metals of up to 16 atoms, by the force theorem, a k-mesh 1.5 times as fine, with the couplings faded out by 36 Å, changed the mean-field temperature by a median 1%. It changed those stiffnesses and magnon speeds that we would give as values by a median 3%, and one in ten by over 14%, and it reversed the order's stability against small turns in 9 of the metals.", "The remaining notes are on the crystal's structure and ground state.", "A non-collinear magnetic order, of which none was calculated, is likely to be lower.", "In its magnetic order, a distortion strains the crystal by up to 0.3% and shifts atoms by up to 0.01 Å, which is averaged out in the structure that is given."]}, "run_times": {"this_property": ["r²SCAN single point (19 atoms, 3×3×3 k-mesh, spin-polarised, light settings): 40 s on 4 vCPUs (AMD EPYC).", "r²SCAN single point with exchange couplings (19 atoms, 192 k-points, spin-polarised): 22 min on 16 vCPUs (Intel Xeon).", "UppASD, classical Heisenberg Monte Carlo temperature scan with the model's ground state (6 spins and 1,959 couplings per cell, supercells of some thousands of spins): 10 min on 2 vCPUs (AMD EPYC).", "Together these used 6.2 vCPU-hours."]}}